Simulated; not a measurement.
{"formula": "Sr2ScO3Cl", "space_group": "P4/nmm", "property": "Bader charges", "method": {"name": "r²SCAN, with Bader's analysis of the density", "program": "our DFT code", "known_error": "In our tests on over 100 crystals, our DFT code's and VASP's mean charges of an element differed by 0.01 e in the median, and by about 0.3 e at most, in perchlorates, where our DFT code's match a calculation with all the electrons."}, "notes": ["A Bader charge is not an oxidation state: in a salt it's usually smaller, and in an alloy it also counts how the atoms share the space.", "Our own script averages the atoms' charges, and gives any maximum of the density on a bond between two like atoms of a non-metal or metalloid to those atoms.", "The remaining notes are on the crystal's structure and ground state.", "The gap in r²SCAN is typically 20 to 30% too narrow, by our tests."], "values": {"mean_charges_e": {"Sr": 1.6, "Sc": 2.01, "O": -1.46, "Cl": -0.83}, "mean_basin_volumes_Å3": {"Sr": 17.2, "Sc": 8.4, "O": 15.4, "Cl": 28.5}}, "structure": {"origin_choice": 2, "cell": {"a": 4.08, "c": 14.119}, "sites": [["Sr", "2c", 0.25, 0.25, 0.0958], ["Sr", "2c", 0.25, 0.25, 0.3474], ["Sc", "2c", 0.25, 0.25, 0.7863], ["O", "2c", 0.25, 0.25, 0.926], ["O", "4f", 0.75, 0.25, 0.2366], ["Cl", "2c", 0.25, 0.25, 0.5753]], "relaxed_in": "r²SCAN", "starting_structure": "a calculated one from the Open Quantum Materials Database"}, "ground_state": {"method": "r²SCAN", "program": "our DFT code", "energy_above_hull_meV_per_atom": 0, "magnetic_order": "none"}, "run_times": {"this_property": ["Our DFT code, r²SCAN single point with Bader charges (14 atoms, 243 k-points): 13 s on 4 vCPUs (AMD EPYC)."]}}